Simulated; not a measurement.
{"formula": "La2IrSn8", "space_group": "P4/mmm", "property": "optical response and colour of a metal", "method": {"name": "r²SCAN", "program": "dft", "known_error": "In our tests on 21 metals, its reflectance near 633 nm missed the measured one by 4 percentage points in the median, but by 19 to 28 in copper, TiN and AuAl₂, and in an earlier test by 38 in VN."}, "notes": ["The spectrum is that of independent particles, without local fields or spin–orbit coupling. The free electrons' damping isn't calculated, but taken as 0.1 eV. The transitions between bands are smeared by 0.1 eV, and their lifetimes, which would smooth peaks and dips, are left out.", "A reflectance is a flat surface's at normal incidence, and the colour is that of its mirror reflection in daylight. They and ε are means over polarisations. The film is free-standing and has that mean ε, and the sunlight is AM1.5G. The sphere is far smaller than the wavelength, and a value for a range is a mean over photon energy.", "r²SCAN misplaces the f levels of La, so the transitions from or to them are unreliable.", "The lowest plasmon is taken as the first energy at which ε₁ rises through zero with an ε₂ under 2, or under 5 if that zero is sharp. The strongest peak of energy loss can lie far higher. Over 8 eV ε₁ often grazes zero, so the plasmon can be many eV wide, and another zero could have counted. Its energy hasn't been tested against measurement.", "The remaining notes are on the crystal's structure and ground state.", "r²SCAN puts grey tin, the reference for Sn, about 0.1 eV per atom too far below white tin, the metal (against the real difference in Mehl et al., arXiv:2010.07168). So a metal's formation energy can be about 0.1 eV too high for each Sn atom, as our fit to measured intermetallics also finds, with a wide scatter. That changes its energy above the hull only where elemental Sn is a competing phase."], "values": {"unscreened_plasma_energy_of_free_electrons_eV": 3.42, "least_unscreened_plasma_energy_over_polarisations_eV": 2.6, "polarisation_of_plasmon_and_onset": "across c", "lowest_plasmon_eV": 14.0, "interband_onset_eV": null, "reflectance_percent": {"450 nm": 63, "550 nm": 65, "633 nm": 65, "650 nm": 67}, "permittivity_at_633_nm": {"ε1": -11, "ε2": 26}, "interband_ε2": {"0.5 eV": 94, "0.75 eV": 61, "1 eV": 75, "1.25 eV": 56, "1.5 eV": 41, "2 eV": 25, "3 eV": 16, "5 eV": 7.3}, "plasmonic_quality_−ε1/ε2_at_633_nm": 0.42, "colour_CIELAB": {"L*": 84, "a*": 0, "b*": 1, "C*": 1}, "sunlight_absorbed_by_an_opaque_piece_percent": 31, "daylight_through_a_10_nm_film_percent": 16, "width_of_hyperbolic_range_eV": 0.0, "absorption_of_a_small_sphere_in_water_um2_per_um3": {"400 to 700 nm": 12, "700 to 1350 nm": 2.9}, "mean_interband_ε2_from_800_to_2500_nm": 62}, "structure": {"cell": {"a": 4.763, "c": 12.507}, "sites": [["La", "2g", 0, 0, 0.3125], ["Ir", "1a", 0, 0, 0], ["Sn", "2e", 0, 0.5, 0.5], ["Sn", "2h", 0.5, 0.5, 0.3008], ["Sn", "4i", 0, 0.5, 0.1196]], "relaxed_in": "r²SCAN", "starting_structure": "a calculated one from the Alexandria database"}, "ground_state": {"method": "r²SCAN", "program": "dft", "energy_above_hull_meV_per_atom": 59, "magnetic_order": "none"}, "notes_on_the_results": {"notes": ["The free electrons' plasma energy is 3.42 eV (3.8 across c and 2.6 along c). The plasmon is given for light polarised across c, where the crystal conducts best. That polarisation's ε₁ first rises through zero at 0.87 eV, but with an ε₂ of 69 that is too damped to count as a plasmon. The lowest zero that is sharp, or has little loss, is the plasmon at 14.00 eV.", "For light polarised across c, the ε₂ of the transitions between bands is already over 1 at 0.3 eV, the lowest energy that is looked at, so no onset is given. A clear window, in which it stays under 1 just above the plasmon, is looked for only where the plasmon lies under 5 eV.", "At 633 nm, depending on the polarisation, it reflects 62% across c and 72% along c, a contrast of 9 points by the unrounded values.", "The absorption of a small sphere of it in water has no strong, clear peak between 0.5 and 5 eV, but rises to 72 μm² per μm³ by 5 eV. The sphere's plasmon needs ε₁ near −3.5 and a small ε₂.", "From 0.3 eV, the lowest energy that is looked at, to 0.87 eV, ε₁ is negative for one polarisation and positive for another, and that is the widest of several such stretches. But to count as hyperbolic it has to be larger in size than ε₂ in both, and no such range is 0.05 eV wide. Within that stretch it comes nearest at 0.66 eV, where ε is −24 + 72i across c and 20 + 65i along c."]}, "run_times": {"this_property": ["r²SCAN single point with independent-particle optics (11 atoms, 256 k-points, 128-point k-mesh for the optics, 185 bands, k·p interpolation between the k-points): 2.9 min on 4 vCPUs (AMD EPYC)."]}}